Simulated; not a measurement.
{"formula": "Ce3NbO6Cl3", "space_group": "P6_3/m", "property": "magnetic ordering temperature, exchange couplings and magnons", "method": {"name": "r²SCAN linear response, with a classical Monte Carlo", "program": "The DFT code and UppASD 6.0.2", "known_error": "Our tests had too few crystals with such spins to give its error, but a weak ferromagnet's temperature can be over ten times too high."}, "notes": ["These values belong to the calculated collinear order, which may well not be the real one, and another order would have others.", "The spins are turned slightly, with all the electrons free to relax, and the energy is mapped on E = −Σ J e·e over pairs of unit vectors, so a positive J favours parallel spins.", "The response is on a k-mesh of 270 points, with 272 empty bands and a smearing of 0.1 eV.", "The response leaves out the U with which the crystal was relaxed.", "The Curie–Weiss temperature is much rougher than an ordering temperature, and can have the wrong sign where couplings compete.", "The remaining notes are on the crystal's structure and ground state.", "r²SCAN+U can choose the wrong magnetic order, or give one to a crystal that really has none."], "caution": "Some of these results are doubtful; see the notes after them.", "structure": {"cell": {"a": 9.284, "c": 5.395}, "sites": [["Ce", "6h", 0.4102, 0.0893, 0.25], ["Nb", "2c", "1/3", "2/3", 0.25], ["O", "12i", 0.1561, 0.5213, 0.012], ["Cl", "6h", 0.0514, 0.81, 0.25]], "relaxed_in": "r²SCAN+U (U = 1 eV on Ce)", "starting_structure": "a guess, made by putting other elements into another crystal's structure, and relaxing or resizing it with learned potentials"}, "values": {"curie_temperature_K": null}, "ground_state": {"method": "r²SCAN+U", "program": "dft", "energy_above_hull_meV_per_atom": 0, "magnetic_order": "ferromagnetic", "kind_of_order_is_decided_in_this_method": false}, "notes_on_the_results": {"notes": ["Because of the f moments of Ce, none of the figures below is given as a value.", "An oxide or a halide without a gap is often a false metal, whose couplings can be far from the real crystal's.", "In this calculation it is a metal. Its spins are Ce 0.67 μB, with what they induce around them. Spin–orbit coupling is left out, and the functional describes the f moments of Ce badly, so what follows may be far from the truth.", "The chief couplings in meV, each with the first atom's number of such neighbours: Ce–Ce +0.89 (1 at 3.95 Å), +0.27 (1 at 3.95 Å), +1.28 (1.33 at 4.03 Å), +0.50 (0.667 at 4.03 Å), +0.17 (2 at 4.39 Å), +0.09 (2 at 4.39 Å), +0.04 (2 at 5.40 Å), +0.04 (2 at 6.01 Å), +0.02 (4 at 6.73 Å).", "All of one atom's couplings add up to: Ce +4.14 meV. The model fades them out between 7 and 14 Å, and each sum is of the faded ones, though the chief couplings are given whole. Pairs that the crystal's symmetry relates have different couplings in this order, which no Heisenberg model on a rigid lattice would give. The couplings are therefore averaged for all but the magnons, and then add up to: Ce +4.14 meV.", "In the model this order is stable against every small turn, so no spiral, canting or other order lies lower.", "In a classical Monte Carlo (UppASD) it orders at 11 K, against 16 K in mean field. Moments this small change their size as they turn, which the model leaves out, so the temperatures may be wrong by a factor of two or more. The Curie–Weiss temperature is +16 K.", "Magnons, by UppASD's linear spin-wave theory without anisotropy: their band is 21 meV wide, and the stiffness D of ħω = Dq² is 30 meV Å², the geometric mean of three principal values that run from 22 to 39. That is an exchange stiffness A of 0.12 pJ/m. The higher magnons would be broadened by the electrons' spin flips. The model holds these small moments at a fixed size, so its magnons may be far off.", "The remaining notes are on the crystal's structure and ground state.", "The magnetic order is undecided, since the lowest states are too close to rank with confidence.", "An order of the f orbitals strains the crystal by up to 0.2% and shifts atoms by up to 0.01 Å, which is averaged out in the structure that is given.", "The ground state's Fermi level lies less than 0.1 eV below a gap of about 1.2 eV, with 2 holes between them for every 26 atoms.", "The crystal comes out as a metal with its U, which suits insulators: a U favours moments, and an order of charges or orbitals that would open a gap can be missed."]}, "run_times": {"this_property": ["r²SCAN single point (26 atoms, 45 k-points, spin-polarised, light settings): 1.7 min on 16 vCPUs (Intel Xeon).", "r²SCAN single point with exchange couplings (26 atoms, 270 k-points, spin-polarised): 2.5 h on 32 vCPUs (Intel Xeon).", "UppASD, classical Heisenberg Monte Carlo temperature scan with the model's ground state and spin waves (6 spins and 498 couplings per cell, supercells of some thousands of spins): 13 s on 16 vCPUs (Intel Xeon).", "Together these used 80 vCPU-hours."]}}